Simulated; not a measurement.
{"formula": "Ni2Sc2O7", "space_group": "Fd-3m", "property": "point defect", "of": {"defect": "Mg on Sc's site"}, "method": {"name": "r²SCAN supercell at one k-point, searched from several starting structures in PBEsol, relaxed in VASP, given its energies by single points in our DFT code, corrected for its size, and set against HSE06's band edges", "program": "VASP 6.6.1 for the supercells' structures, with our DFT code for their energies, our DFT code for the band edges and the permittivity, and pydefect 0.10.1 for the correction", "known_error": "Twenty-four acceptors' levels were 0.26 eV from measured ones on average, and mostly too deep; formation energies were 0.5 eV off for Schottky and Frenkel pairs, nearly all in halides, and a like calculation of neutral oxygen vacancies was 0.8 eV off. All those tests but the oxygen vacancies' had VASP's energies for the supercells, and not our DFT code's. The cells weren't relaxed again in our DFT code, which would usually change the energies only slightly."}, "notes": ["Each charge's spin was chosen at a k-point that splits degenerate levels, and in PBEsol unless another came close there, so a higher one may be the true one. Only the nearest neighbours are listed, so longer bonds may be left out. The host's Ni may turn high-spin beside a defect, which wasn't sought, so lower states may have been missed."], "caution": "Some of these results are doubtful; see the notes after them.", "values": {"host_band_gap_eV": 2.0, "stable_charges": null, "transition_levels": [{"charges": "+3/0", "above_valence_band_eV": null, "below_conduction_band_eV": null}, {"charges": "0/-1", "above_valence_band_eV": null, "below_conduction_band_eV": null}], "formation_energy_with_fermi_level_at_valence_band_top_eV": {"+3": null, "+2": null, "+1": null, "0": 1.38, "-1": 2.14}, "formation_energy_with_fermi_level_in_mid_gap_eV": 1.14, "growth_for_these_energies": {"chemical_potentials_from_elements_at_0_K_eV": {"Mg": -5.78, "Sc": -9.13}, "in_equilibrium_with": ["solid Sc₂O₃ from the Materials Project", "solid Ni₃O₄ (structure by analogy)", "solid MgNi₂O₄ from our own calculations"]}, "unpaired_electrons": {"+3": null, "0": 1, "-1": 0}}, "structure": {"origin_choice": 2, "cell": {"a": 9.449}, "sites": [["Ni", "16c", 0, 0, 0], ["Sc", "16d", 0.5, 0.5, 0.5], ["O", "8b", 0.375, 0.375, 0.375], ["O", "48f", 0.335, 0.125, 0.125]], "relaxed_in": "r²SCAN", "starting_structure": "a guess, made by putting other elements into another crystal's structure, and relaxing or resizing it with learned potentials"}, "ground_state": {"method": "r²SCAN", "program": "our DFT code", "energy_above_hull_meV_per_atom": 0, "magnetic_order": "none"}, "notes_on_the_results": {"notes": ["Charges from +3 to −1 were calculated, in a supercell of 88 atoms whose images lie 9.4 Å apart. There, at one mean-value k-point, away from Γ, VASP relaxed 19 defect structures with PBEsol, and then, with r²SCAN, the best at each charge that the defect held. A relaxation stops, often at its first step in the second functional, once it is predicted to gain under 4 meV more in the first or 8 meV in the second, and that gain is counted. One that runs out of steps may have up to 50 meV left. The size correction (after Kumagai and Oba) uses a static permittivity of 22.", "Aligned by the mean electrostatic potential, HSE06's valence-band top lies 0.70 eV below r²SCAN's, and its conduction-band bottom 0.39 eV above r²SCAN's, whose gap is 0.91 eV with the supercell's settings. Unless it is said below, a deep level stays put while those edges move, so its depth changes by that edge's shift.", "The formation energies and levels are from single points in our DFT code with r²SCAN, at the same k-point, on the structures that VASP relaxed: the perfect cell's and the defect's at charges of +3, +2, +1, 0 and −1, and also as the trapped hole distorts it. The elements' energies are our DFT code's too, as the chemical potentials are. The structures, the spins, the orbitals that decide which states count and the relaxation that follows a capture are VASP's. So are r²SCAN's own gap and band edges above.", "At a charge of −1, it has 8 O at 2.02 to 2.31 Å, where Sc had 8 O at 2.05 to 2.29 Å. At a charge of 0, with one unpaired electron and 52% of the atoms' spin on six O, it has 8 O at 2.00 to 2.32 Å, where Sc had 8 O at 2.05 to 2.29 Å. At a charge of +3, with two unpaired electrons and 53% of the atoms' spin on three O, it has 6 O at 1.93 to 2.17 Å, where Sc had 8 O at 2.05 to 2.29 Å (of which 2 O are now 2.68 Å away), and lies 0.5 Å off the site, and one O atom has moved 1.2 Å towards the defect's site, and two O have formed a bond of 1.47 Å.", "By these energies the crystal can't form from O₂ at 1000 K and 1 bar (−1.10 eV for O), so the growth that needs the least of that gas is taken, whether or not it is the best.", "The following capture's numbers are only for information, and aren't settled, since its level may in truth be shallow. At a charge of 0 the defect can capture an electron from the conduction-band bottom, which frees 1.24 eV. The atoms then move, by 0.6 amu^½ Å in mass-weighted distance, and give 0.13 eV to phonons, so the emission peaks at 1.11 eV. Of that relaxation, 0.08 eV is the correction for the cell's size, mostly for the ions' polarisation beyond it. The motion and its forces are only those within the cell. They relax too little within the cell for the phonons' energy to be told from noise, but by a classical estimate the band is 0.19 eV wide at half its height at 300 K. As it came, that energy is 44 meV, for a Huang–Rhys factor of 2.9, which is only for information. The two states' parabolas cross 2.4 eV up, which is the classical barrier to capture without light. Any error in HSE06's gap passes into these energies.", "With two or more holes, this defect may have a lower structure than the search found, since two O atoms can then bond, and not every pair was tried. So the values that this is likeliest to change aren't given, and the others are for the structures that were found.", "The remaining notes are on the crystal's structure and ground state.", "At its size, the gap in r²SCAN is typically 20 to 40% too narrow, by our tests, and can be under half the real one."]}, "run_times": {"this_property": ["Our DFT code, r²SCAN single point (22 atoms, 4×4×4 k-mesh): 8 s on 4 vCPUs (Intel Xeon).", "Our DFT code, HSE06 single point (22 atoms, 4×4×4 k-mesh): 49 s on 16 vCPUs (Intel Xeon).", "Our DFT code, r²SCAN single point with band energies (22 atoms, 5×5×5 k-mesh, bands at 4 k-points): 10 s on 4 vCPUs (Intel Xeon).", "Our DFT code, r²SCAN DFPT Γ-point phonons, permittivity and Born charges with their ground state (22 atoms, 5×5×5 k-mesh, further k-points of its own for the field's response): 97 s on 16 vCPUs (Intel Xeon).", "pydefect, finite-size charge corrections, 33 runs: 2 to 4 s each on 4 vCPUs, summing to 75 s.", "Our DFT code, r²SCAN single point, 7 runs (88 atoms, 1 k-point): from 45 s (charged cell) to 2.3 min (spin-polarised, charged cell) on 4 vCPUs (Intel Xeon), summing to 10 min.", "Our DFT code, r²SCAN single point with band energies (22 atoms, 5×5×5 k-mesh, bands at 14 k-points): 24 s on 4 vCPUs (Intel Xeon).", "Its runs, timed or not, include those on the perfect crystal, and any on an element, but not those behind its hull of competing phases."]}}